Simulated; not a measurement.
{"formula": "Th7Rh3", "space_group": "P6_3mc", "property": "relaxed structure and ground state", "method": {"name": "BEEF-vdW", "program": "VASP 6.6.1", "in_general": "The crystal is relaxed with density functional theory in VASP, a plane-wave PAW code, using BEEF-vdW, a nonlocal van der Waals functional that was trained on molecules, solids and surfaces, with spin. DFT starts from a learned potential's guess (PET-MAD or PET-OMat) where that lies near the starting structure, and from the starting structure too where the guess goes far. A few collinear magnetic orders are tried wherever a moment survives, and the relaxation keeps the starting symmetry unless such an order lowers it. All this is at 0 K, for perfectly ordered crystals, without zero-point energy, spin–orbit coupling or a Hubbard U. VASP gives the energies, forces and stresses, and our own optimiser moves the atoms and the cell, with the stress corrected for the finite cutoff."}, "notes": ["Thorium has no stable isotope, so this crystal is radioactive."], "structure": {"cell": {"a": 10.079, "c": 6.328}, "sites": [["Th", "2b", "1/3", "2/3", 0], ["Th", "6c", 0.1277, 0.8723, 0.1791], ["Th", "6c", 0.4576, 0.5424, 0.4729], ["Rh", "6c", 0.1861, 0.8139, 0.7321]], "relaxed_in": "BEEF-vdW", "starting_structure": "a measured one from the Crystallography Open Database", "before_relaxation": {"space_group": "P6_3mc", "cell": {"a": 10.028, "c": 6.293}, "sites": [["Th", "2b", "1/3", "2/3", 0], ["Th", "6c", 0.126, 0.874, 0.19], ["Th", "6c", 0.456, 0.544, 0.47], ["Rh", "6c", 0.185, 0.815, 0.75]]}}, "values": {"volume_Å3_per_atom": 27.83, "density_g_per_cm3": 11.53, "formation_energy_eV_per_atom": -0.579, "band_gap_eV": 0.0, "magnetic_order": "none"}, "measured": ["Measured at an unlisted temperature: a = 10.028 Å and c = 6.293 Å (Ferro and Rambaldi, Acta Crystallographica 14, 1094, 1961; COD 2310902). The relaxed volume is 1.6% larger. In the measured cell, the relaxed fractional coordinates put every atom within 0.08 Å of its measured place."], "notes_on_the_results": {"notes": ["Relaxed Th₇Rh₃: space group P6_3mc, 20 atoms in the primitive cell, 27.83 Å³ per atom, 11.53 g/cm³", "Neighbours: Th1 has 3 Rh at 3.08 Å and 12 Th at 3.65 to 3.98 Å. Th2 has 4 Rh (2 at 2.90, 1 at 3.01 and 1 at 3.64 Å) and 11 Th at 3.64 to 3.87 Å. Th3 has 4 Rh (2 at 2.90 and 2 at 3.59 Å, the nearest two 100° apart) and 11 Th at 3.49 to 3.98 Å. Rh has 9 Th (6 at 2.90 to 3.08 and 3 at 3.59 to 3.64 Å).", "Formation energy: −0.579 eV per atom, from fcc Th (space group Fm-3m) and fcc Rh (space group Fm-3m).", "Magnetism: no moments. No lower state came from starting with parallel spins.", "Band gap (BEEF-vdW): none, so it is a metal. The density of states at the Fermi level, averaged over about 0.1 eV, is 1.23 per eV per atom."]}, "run_times": {"this_calculation": ["VASP, BEEF-vdW single point, 4 runs (20 atoms): from 2.0 min (80 k-points, light settings) to 7.0 min (80 k-points, spin-polarised, light settings) on 32 vCPUs, summing to 16 min.", "The learned potential PET-OMat, finite-difference Hessian to precondition DFT's relaxation (20 atoms): 11 s on 4 vCPUs (AMD EPYC).", "VASP, BEEF-vdW relaxation (20 atoms, 45 k-points, 6 steps): 13 min on 32 vCPUs (Intel Xeon).", "VASP, BEEF-vdW single point with band energies (20 atoms, 112 k-points, bands at 52 k-points): 9.8 min on 32 vCPUs (Intel Xeon).", "Together these used 21 vCPU-hours."]}}